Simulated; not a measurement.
{"formula": "LaY14Zr", "space_group": "P4/mmm", "property": "magnetic ground state among collinear orders", "method": {"name": "r²SCAN", "program": "dft", "known_error": "On metals with no moment on V to Ni or in an f shell in our tests, it told rightly whether a magnet has a net moment or is an antiferromagnet in 4 of 7, gave moments to 7 of 18 that have no magnetic order, and made weak magnets' moments several times too large. Its competing phases and elements may have used any of our builds. Put on one zero, their energies agreed within 0.13 meV per atom in nine of ten, but about one magnetic run in fifty ended in another state."}, "notes": ["The moments are spins alone, and a site's is that within a sphere whose radius is about 0.4 of its atom's shortest bond.", "A label such as Y1 counts that element's sites, in the structure's order.", "r²SCAN can give a metal moments that are too large, or that the real one lacks, and can choose the wrong order."], "caution": "Some of these results are doubtful; see the notes after them.", "structure": {"cell": {"a": 7.363, "c": 9.741}, "sites": [["La", "1a", 0, 0, 0], ["Y", "1b", 0, 0, 0.5], ["Y", "1d", 0.5, 0.5, 0.5], ["Y", "2e", 0, 0.5, 0.5], ["Y", "2f", 0, 0.5, 0], ["Y", "8r", 0.2565, 0.2565, 0.242], ["Zr", "1c", 0.5, 0.5, 0]], "relaxed_in": "r²SCAN", "starting_structure": "a calculated one from the Alexandria database"}, "values": {"magnetic_order": "antiferromagnetic", "kind_of_order_is_decided_in_this_method": true, "net_moment_μB_per_formula_unit": 0.0, "site_moments_μB": {"Y1": [0.6, -0.6], "Y2": [0.63, -0.63], "Y3": [0.61, -0.61], "Y5": [0.07, -0.07]}, "list_of_orders": [{"order": "the ground state's order", "energy_meV_per_magnetic_atom": -106}, {"order": "spins opposed in all of the La–Y1 pairs at 4.87 Å (0.3 μB on La and 0.7 μB on Zr)", "energy_meV_per_magnetic_atom": -26}, {"order": "no moments", "energy_meV_per_magnetic_atom": 0}]}, "ground_state": {"method": "r²SCAN", "program": "dft", "energy_above_hull_meV_per_atom": 81}, "notes_on_the_results": {"notes": ["By their coarse meshes of k-points, the list's energies can be several meV off.", "Spins are parallel out to 8.23 Å, and opposed in all of the Y1–Y1 pairs at 9.74 Å and in all of the Y2–Y2 pairs at 9.74 Å. The spins form alternating (001) layers, 9.7 Å apart.", "This is the lowest state found from 16 collinear starts. The list's distances and energies, per magnetic atom, are from rougher runs with fewer k-points, on one structure close to the final one. With the two compared states relaxed and with the full k-points, this state lies 88 meV per magnetic atom below the state that parallel spins led to. Some spins of a parallel start turned over by themselves, so there is no relaxed parallel state to compare with. The atoms that count as magnetic here are 2/7 of the Y."]}}